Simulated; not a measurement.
{"formula": "TlBiP2S7", "space_group": "P2_1/c", "property": "electric field gradients and quadrupole couplings", "method": {"name": "r²SCAN", "program": "dft", "known_error": "In our tests on 74 crystals, 83 quadrupole couplings of various elements lay typically 10% from the measured ones, and within 25% four times in five, though small ones can be far off."}, "notes": ["The gradients are for atoms at rest. Vzz is the tensor's principal value of largest size. A coupling is the size of eQVzz/h, for the isotope's tabulated quadrupole moment Q (Stone, IAEA, INDC(NDS)-0833, 2021, and for Bi arXiv:2503.19488). A site's number counts its element's sites in the structure's order. The gradients are calculated with harder PAW data than usual, which can change the gradients at elements other than Bi by about a tenth.", "Spin–orbit coupling is left out, which can move the gradients at and beside Tl and Bi. In our tests it moved some heavy elements' by next to nothing, and Bi's in Bi₂Se₃ by over half.", "The remaining notes are on the crystal's structure and ground state.", "Without spin–orbit coupling, the gap in r²SCAN of a compound of Pb, Bi or Po can be far wider than the real one, as it is in PbTe and Bi₂Te₃.", "With spin–orbit coupling a gap in r²SCAN is usually too narrow, so it needn't be nearer the real one than the gap without."], "caution": "Some of these results are doubtful; see the notes after them.", "structure": {"cell": {"a": 9.602, "b": 12.521, "c": 9.184, "beta": 90.68}, "sites": [["Tl", "4e", 0.1166, 0.1868, 0.1168], ["Bi", "4e", 0.3433, 0.6374, 0.6304], ["P", "4e", 0.2226, 0.6054, 0.9836], ["P", "4e", 0.3208, 0.0356, 0.8011], ["S", "4e", 0.1169, 0.707, 0.1125], ["S", "4e", 0.126, 0.5558, 0.7969], ["S", "4e", 0.1707, 0.5308, 0.4278], ["S", "4e", 0.2464, 0.0475, 0.582], ["S", "4e", 0.3472, 0.1915, 0.848], ["S", "4e", 0.4069, 0.674, 0.9327], ["S", "4e", 0.4983, 0.5517, 0.3128]], "relaxed_in": "r²SCAN", "starting_structure": "a measured one from the Crystallography Open Database"}, "values": {"sites": {"Tl": {"Vzz_1e21_V_per_m2": 3.35, "asymmetry": 0.85}, "Bi": {"Vzz_1e21_V_per_m2": -10.5, "asymmetry": 0.48, "Vzz_axis": "at 35° to its shortest bond (to S)", "isotope": "209Bi", "quadrupole_coupling_size_MHz": 107, "highest_NQR_line_MHz": 17.5}, "P1": {"Vzz_1e21_V_per_m2": 2.82, "asymmetry": 0.24}, "P2": {"Vzz_1e21_V_per_m2": 2.74, "asymmetry": 0.51}, "S1": {"Vzz_1e21_V_per_m2": 17.2, "asymmetry": 0.34, "isotope": "33S", "quadrupole_coupling_size_MHz": 28.9, "highest_NQR_line_MHz": 14.7}, "S2": {"Vzz_1e21_V_per_m2": 16.7, "asymmetry": 0.53, "isotope": "33S", "quadrupole_coupling_size_MHz": 28.1, "highest_NQR_line_MHz": 14.7}, "S3": {"Vzz_1e21_V_per_m2": 16.4, "asymmetry": 0.57, "isotope": "33S", "quadrupole_coupling_size_MHz": 27.5, "highest_NQR_line_MHz": 14.5}, "S4": {"Vzz_1e21_V_per_m2": -21.0, "asymmetry": 0.63, "isotope": "33S", "quadrupole_coupling_size_MHz": 35.3, "highest_NQR_line_MHz": 18.8}, "S5": {"Vzz_1e21_V_per_m2": 17.2, "asymmetry": 0.3, "isotope": "33S", "quadrupole_coupling_size_MHz": 28.8, "highest_NQR_line_MHz": 14.6}, "S6": {"Vzz_1e21_V_per_m2": 16.1, "asymmetry": 0.51, "isotope": "33S", "quadrupole_coupling_size_MHz": 27.0, "highest_NQR_line_MHz": 14.1}, "S7": {"Vzz_1e21_V_per_m2": 16.7, "asymmetry": 0.6, "isotope": "33S", "quadrupole_coupling_size_MHz": 28.0, "highest_NQR_line_MHz": 14.8}}}, "ground_state": {"method": "r²SCAN", "program": "dft", "energy_above_hull_meV_per_atom": 0, "magnetic_order": "none"}, "notes_on_the_results": {"notes": ["By Löwdin's projections, Bi's p orbital along the axis of Vzz holds 0.70 electrons, and the two across it 0.68 each on average. These counts move charge from anions to cations, so they compare only between sites with like neighbours, and to about 0.03 electron. In our tests an imbalance of under 0.2 electron followed the gradient poorly.", "Where the asymmetry is near 1, Vzz's sign and axis say little.", "The remaining notes are on the crystal's structure and ground state.", "The ground state's band edges weren't searched for again with spin–orbit coupling, so its gap with that may be too wide."]}, "run_times": {"this_property": ["r²SCAN single point with electric field gradients (44 atoms, 36 k-points, 800 eV cutoff): 71 s on 16 vCPUs (AMD EPYC).", "r²SCAN single point (44 atoms, 36 k-points): 45 s on 16 vCPUs (AMD EPYC).", "Together these used 31 vCPU-minutes."]}}